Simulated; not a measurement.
{"formula": "CsBr", "space_group": "Pm-3m", "property": "the optical frequencies, with the atoms that move in each", "method": {"name": "lattice dynamics at Γ, starting from the crystal as relaxed in revPBE+D3", "program": "our DFT code", "run_in": "revPBE+D3", "as_run": ["Our DFT code calculated the vibrations at Γ by perturbation theory in revPBE+D3, for the relaxed crystal."], "in_general": "The harmonic frequencies at the zone centre of the primitive cell are calculated in the ground state's own method and magnetic order, for a metal or an insulator. They leave out the longitudinal shift, anharmonicity and the rest of the zone, so they can't show that a crystal is stable. Against 15 or more crystals' measurements, r²SCAN's and HSE06's highest frequency was typically 2 or 3% off, more if soft. Our DFT code gives the force constants, or VASP the forces on displaced atoms, from which our own scripts take them. The scripts impose the crystal's symmetry and the acoustic sum rule, and find the modes."}, "notes": ["Our DFT code calculated the vibrations at Γ by perturbation theory in revPBE+D3, for the relaxed crystal."], "values": {"lowest_optical_vibration_at_Γ_in_cm⁻¹": 61, "highest_vibration_at_Γ_without_the_longitudinal_shift_in_cm⁻¹": 61}, "structure": {"cell": {"a": 4.364}, "sites": [["Cs", "1a", 0, 0, 0], ["Br", "1b", 0.5, 0.5, 0.5]], "relaxed_in": "revPBE+D3", "starting_structure": "a measured one from the Crystallography Open Database"}, "notes_on_the_results": {"notes": ["Optical vibrations at Γ in cm⁻¹: 61 (×3). Its kinetic energy is 62% Br and 38% Cs. In a polar crystal these are the transverse frequencies.", "Each element's frequency in cm⁻¹, if one of its atoms moved in every primitive cell, all in step, with the other atoms held, as a root mean square over sites and directions: Cs 38 and Br 48. The root mean square of all the frequencies at Γ, with the three acoustic ones as zero, is 43 cm⁻¹."]}, "run_times": {"this_calculation": ["Our DFT code, revPBE+D3 DFPT Γ-point phonons with their ground state (2 atoms, 108 k-points): 2 s on 4 vCPUs (Intel Xeon)."]}}